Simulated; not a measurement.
{"formula": "MgTi2O2(PO4)2", "space_group": "P2_1/c", "property": "point defect", "of": {"defect": "Li on Mg's site"}, "method": {"name": "DD-RSH-CAM supercell at one k-point, with the atoms held where r²SCAN left them after a search in PBEsol, and corrected for its size", "program": "VASP 6.6.1, with our DFT code for the band gap and the permittivities, and pydefect 0.10.1 for the correction", "known_error": "Four deep acceptors' levels were 0.4 to 1.2 eV deeper than measured."}, "notes": ["Charges from +1 to −1 were calculated, in a supercell of 90 atoms whose images lie 10.4 Å apart. There, at one mean-value k-point, away from Γ, VASP relaxed eight defect structures with PBEsol, and then, with r²SCAN, the best at each charge that the defect held. A relaxation stops, often at its first step in the second functional, once it is predicted to gain under 4 meV more in the first or 8 meV in the second, and that gain is counted. One that runs out of steps may have up to 50 meV left. The size correction (after Kumagai and Oba) uses a static permittivity of 8.9 to 14.2 by axis.", "VASP then ran DD-RSH-CAM on three of the defect's structures and on the perfect cell, with the atoms held. Those are the states that were stable in r²SCAN or might become so, and the hybrid hasn't tested any other charge. The valence-band top is the perfect cell's highest level, moved by r²SCAN's step from its k-point to the true top, and the gap of 7.1 eV is DD-RSH-CAM's by our DFT code. DD-RSH-CAM's share of exact exchange falls from 100% at short range to 28% at long range, which is the inverse of the crystal's electronic permittivity, and is half way between at 0.3 Å. Where a band edge is made of d levels whose shell isn't full, DD-RSH-CAM's gap can be far too wide: by 1 to 3 eV in the monoxides from MnO to NiO (Liu et al., 2020, J. Phys.: Condens. Matter 32, 015502). In our tests it is 0.7 eV too wide in TiO₂, whose shell is empty, and in LiCoO₂, whose cobalt has no moment, it is 6.5 eV where HSE06 gives 4.2.", "Only the nearest neighbours are listed, so longer bonds may be left out.", "The remaining notes are on the crystal's structure and ground state.", "In a wide-gap oxide of Ti, V, Nb, Ta, Mo or W, the gap in r²SCAN is typically 0 to 15% below the measured edge of absorption, by our tests."], "caution": "Some of these results are doubtful; see the notes after them.", "structure": {"cell": {"a": 7.36, "b": 7.404, "c": 7.323, "beta": 119.47}, "sites": [["Mg", "2a", 0, 0, 0], ["Ti", "4e", 0.2665, 0.2225, 0.793], ["P", "4e", 0.2444, 0.6216, 0.9947], ["O", "4e", 0.0593, 0.7481, 0.4134], ["O", "4e", 0.2139, 0.0034, 0.3136], ["O", "4e", 0.2313, 0.1607, 1.0015], ["O", "4e", 0.2592, 0.5083, 0.1768], ["O", "4e", 0.443, 0.7336, 0.0716]], "relaxed_in": "r²SCAN", "starting_structure": "a calculated one from the Materials Project"}, "values": {"host_band_gap_eV": 7.14, "stable_charges": [0, -1], "further_charges_may_be_stable": true, "transition_levels": [{"charges": "0/-1", "above_valence_band_eV": 2.6, "below_conduction_band_eV": 4.55}]}, "ground_state": {"method": "r²SCAN", "program": "our DFT code", "energy_above_hull_meV_per_atom": 0, "magnetic_order": "none"}, "notes_on_the_results": {"notes": ["As the Fermi level rises through the gap, the defect's charge goes from 0 to −1. (0/−1) lies 2.60 eV above the valence-band top and 4.55 eV below the conduction-band bottom. No positive state was found to be stable in the gap (but no starting structure put a second hole into the first one's distortion).", "Counting from the valence-band top, the study from r²SCAN's energies, in HSE06's gap of 5.1 eV, has (0/−1) at 1.22 eV. That puts (0/−1) 3.84 eV below HSE06's conduction-band bottom. That study's energy at a charge of 0 isn't plain r²SCAN's, whose self-interaction tends to spread a carrier. The trapped hole's energy is taken from its orbital, as calculated in the same structure without that carrier.", "At a charge of −1, it has 6 O at 2.05 to 2.15 Å, where Mg had 6 O at 2.06 Å. At a charge of 0, with one unpaired electron and 85% of the atoms' spin on one O, it has 6 O at 2.03 to 2.15 Å, where Mg had 6 O at 2.06 Å.", "At a charge of 0, DD-RSH-CAM leaves a force of 2.1 eV/Å, net of any in the perfect cell, on an atom, so that state might gain up to some tenths of an eV by relaxing. With self-interaction taken out, the study in r²SCAN traps a hole 1.22 eV from the valence-band top, at a charge of 0. Methods can differ by half an eV or more on such a carrier, even on one structure."]}, "run_times": {"this_property": ["Our DFT code, r²SCAN DFPT permittivity and Born charges with their ground state (30 atoms, 36 k-points, further k-points of its own for the field's response): 22 s on 16 vCPUs (AMD EPYC).", "Our DFT code, RPA@r²SCAN dielectric matrix at one q-point with its ground state (30 atoms, 4 k-points, 1,449 empty bands, 150 eV screening cutoff): 69 s on 16 vCPUs (AMD EPYC).", "Our DFT code, DD-RSH-CAM single point (30 atoms, 20 k-points): 94 s on 16 vCPUs (AMD EPYC).", "Our DFT code, DD-RSH-CAM's screened stand-in single point with band energies (30 atoms, 20 k-points, bands at 3 k-points): 3.0 min on 16 vCPUs (AMD EPYC).", "Our DFT code, r²SCAN single point (30 atoms, 36 k-points): 15 s on 4 vCPUs (AMD EPYC).", "Our DFT code, HSE06 single point with band energies (30 atoms, 20 k-points, bands at 3 k-points): 1.8 min on 16 vCPUs (AMD EPYC).", "Our DFT code, r²SCAN single point with band energies (30 atoms, 64 k-points, bands at 4 k-points): 7 s on 16 vCPUs (AMD EPYC).", "Our DFT code, r²SCAN DFPT Γ-point phonons, permittivity and Born charges with their ground state (30 atoms, 36 k-points, further k-points of its own for the field's response): 82 s on 16 vCPUs (AMD EPYC).", "pydefect, finite-size charge corrections, 15 runs: 2 to 3 s each on 4 vCPUs (AMD EPYC), summing to 35 s.", "Its runs, timed or not, include those on the perfect crystal, and the semilocal search for the defect's structures."]}}